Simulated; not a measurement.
{"formula": "Na4CP2O7·2H2O", "space_group": "P-4", "property": "band gap", "method": {"name": "HSE06, without phonons or spin–orbit coupling, but for the values that name the coupling", "program": "dft", "known_error": "In our tests on 150 semiconductors to which it gave 1 to 4 eV, HSE06 missed the measured gap by 0.3 eV on average, and was up to about 1 eV too narrow in ionic ones."}, "notes": ["HSE06's band edges were sought on its k-mesh, at points where the ground state's bands lie at or near their edges, and where its own levels pointed to a narrower gap. So a place that symmetry doesn't fix is usually taken from those bands, and is only rough.", "Coordinates of k are in the reciprocal axes of the conventional cell."], "structure": {"cell": {"a": 8.367, "c": 6.361}, "sites": [["Na", "4h", 0.0335, 0.3022, 0.1423], ["Na", "4h", 0.3176, 0.5739, 0.303], ["H", "4h", 0.071, 0.1823, 0.6994], ["H", "4h", 0.1495, 0.8243, 0.5018], ["C", "2g", 0, 0.5, 0.6437], ["P", "4h", 0.1699, 0.5924, 0.7929], ["O", "2g", 0, 0.5, 0.4499], ["O", "4h", 0.1111, 0.7672, 0.804], ["O", "4h", 0.158, 0.8198, 0.3494], ["O", "4h", 0.1749, 0.5137, 0.0073], ["O", "4h", 0.3195, 0.5726, 0.6631]], "relaxed_in": "r²SCAN+rVV10", "starting_structure": "a measured one from the Crystallography Open Database"}, "values": {"band_gap_eV": 3.79, "gap_type": "indirect, but nearly direct", "valence_top_at": "X", "conduction_bottom_at": "A", "least_direct_gap_eV": 3.81, "least_direct_gap_at": "near k = (0.5, 0.5, 0.19)", "band_gap_with_spin_orbit_eV": 3.79}, "ground_state": {"method": "r²SCAN+rVV10", "program": "dft", "energy_above_hull_meV_per_atom": 146, "band_gap_eV": 2.53, "magnetic_order": "none"}, "notes_on_the_results": {"notes": ["Spin–orbit coupling doesn't change the gap in r²SCAN on this structure, and so is taken not to change HSE06's."]}, "run_times": {"this_property": ["HSE06 single point with band energies (40 atoms, 36 k-points, bands at 6 k-points): 52 s on 16 vCPUs (AMD EPYC).", "r²SCAN single point (40 atoms, 24 k-points): 24 s on 4 vCPUs (AMD EPYC).", "r²SCAN single point (40 atoms, 96 k-points): 15 s on 16 vCPUs (AMD EPYC).", "r²SCAN single point with band energies, 2 runs (40 atoms, 24 k-points): 18 s (bands at 27 k-points) and 18 s (bands at 31 k-points) on 16 vCPUs (AMD EPYC).", "r²SCAN+SOC single point with band energies (40 atoms, 24 k-points, with a search for the band edges over many further k-points): 97 s on 16 vCPUs (AMD EPYC).", "Together these used 55 vCPU-minutes.", "Of these, the runs added for a study of the band edges with spin–orbit coupling (methods run: r²SCAN, r²SCAN+SOC) used 41 vCPU-minutes.", "A calculation may also rest on runs that weren't added for it."]}}